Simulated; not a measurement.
{"formula": "NiPtZn", "space_group": "C2/m", "property": "electric field gradients and quadrupole couplings", "method": {"name": "r²SCAN", "program": "our DFT code", "known_error": "These runs use our DFT code's usual PAW data, as the ground state did."}, "notes": ["The gradients are for atoms at rest. Vzz is the tensor's principal value of largest size. A coupling is the size of eQVzz/h, for the isotope's tabulated quadrupole moment Q (Stone, IAEA, INDC(NDS)-0833, 2021). A site's number counts its element's sites in the structure's order.", "Spin–orbit coupling is left out, which can move the gradients at and beside Pt. In our tests it moved some heavy elements' by next to nothing, and Bi's in Bi₂Se₃ by over half.", "We haven't compared a gradient at Pt with measurement, so the known error doesn't cover it.", "The gradients are those of the magnetic state, whose order, uneven filling of the orbitals or slight distortion can give a site a gradient or an asymmetry that the structure's symmetry forbids. Where it makes a site's atoms differ, the largest is given. An NQR line leaves out the hyperfine field of that order, which would split it.", "The remaining notes are on the crystal's structure and ground state.", "r²SCAN can give a metal moments that are too large, or that the real one lacks, and can choose the wrong order."], "caution": "Some of these results are doubtful; see the notes after them.", "values": {"sites": {"Ni1": {"Vzz_1e21_V_per_m2": -1.44, "asymmetry": 0.5, "isotope": "61Ni", "quadrupole_coupling_size_MHz": 5.62, "highest_NQR_line_MHz": 2.93}, "Ni2": {"Vzz_1e21_V_per_m2": 1.8, "asymmetry": 0.12, "isotope": "61Ni", "quadrupole_coupling_size_MHz": 7.04, "highest_NQR_line_MHz": 3.53}, "Pt": {"Vzz_1e21_V_per_m2": 12.4, "asymmetry": 0.1, "Vzz_axis": "at 49° to its shortest bond (to Zn)"}, "Zn": {"Vzz_1e21_V_per_m2": -2.22, "asymmetry": 0.25, "isotope": "67Zn", "quadrupole_coupling_size_MHz": 6.54, "highest_NQR_line_MHz": 1.94}}}, "structure": {"cell": {"a": 8.029, "b": 3.841, "c": 5.221, "beta": 103.66}, "sites": [["Ni", "2a", 0, 0, 0], ["Ni", "2c", 0, 0, 0.5], ["Pt", "4i", 0.3356, 0, 0.1766], ["Zn", "4i", 0.3372, 0, 0.6704]], "relaxed_in": "r²SCAN", "starting_structure": "a calculated one from the Alexandria database"}, "ground_state": {"method": "r²SCAN", "program": "our DFT code", "energy_above_hull_meV_per_atom": 63, "magnetic_order": "ferromagnetic"}, "notes_on_the_results": {"notes": ["By Löwdin's projections in our DFT code, Pt's d orbitals hold 9.24 electrons, and dxy + dx²−y² − (dxz + dyz)/2 − dz² is −0.04, with z along the axis of Vzz. These counts move charge from anions to cations, so they compare only between sites with like neighbours, and to about 0.03 electron. A positive imbalance makes Vzz more positive, but uneven p orbitals, which aren't counted, often outweigh it.", "The gradient at Pt is what is left of large parts that cancel.", "The gradient at Ni1 and Ni2 is less sure than the known error says. In our repeats of gradients over 0.3 × 10²¹ V/m² that passed our other checks, our DFT code's and VASP's sizes differed by over a quarter at 17 of 48 sites of Ni, against 4% of the sites of most other elements.", "At Ni1, Ni2 and Zn, a coarser mesh of k-points may change the gradient by up to a quarter, or by 0.04 × 10²¹ V/m² where it is small."]}, "run_times": {"this_property": ["Our DFT code, r²SCAN single point with electric field gradients (6 atoms, 5,184 k-points, spin-polarised): 2.4 min on 16 vCPUs (Intel Xeon).", "Our DFT code, r²SCAN single point with electric field gradients on a coarser k-mesh as a check (6 atoms, 2,304 k-points, spin-polarised): 41 s on 16 vCPUs (Intel Xeon).", "Our DFT code, r²SCAN single point (6 atoms, 1,296 k-points, spin-polarised): 1.8 min on 16 vCPUs (Intel Xeon).", "Together these used 79 vCPU-minutes."]}}